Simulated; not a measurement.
{"formula": "AgCu2SbSe4", "space_group": "I-42m", "property": "surface energy and work function", "of": {"face": "(0 0 1)", "termination": "half a plane of Cu, with 2 Se at 1.23 Å beneath it as cut"}, "method": {"name": "r²SCAN on a slab", "program": "dft", "known_error": "In our r²SCAN tests, work functions were 0.2 eV too low on average and up to 0.7 (37 faces of 16 crystals), and five elements' mean surface energies within 21% of measurement; compounds' are untested."}, "notes": ["The surface stress is rough: in our test on one face of a metal, it went from 0.8 to 1.9 N/m with the mesh and the thickness.", "The cut leaves half of one plane on each side, and a face that ends in a whole plane can have very different values.", "The cut breaks 11.7 Cu–Se (2.41 Å) bonds per nm², for the two new faces together.", "The slab is bare and stoichiometric. A learned potential (PET-OMat) chose its cut and starting positions, from which r²SCAN relaxed it. A reconstruction may have been missed, and no other thickness was tried.", "The values leave out spin–orbit coupling.", "The remaining notes are on the crystal's structure and ground state.", "r²SCAN puts Cu's and Ag's filled d levels too high, so such a compound's gap is typically 0.6 to 1.1 eV too narrow, and can close."], "caution": "Some of these results are doubtful; see the notes after them.", "structure": {"cell": {"a": 5.849, "c": 11.297}, "sites": [["Ag", "2a", 0, 0, 0], ["Cu", "4d", 0, 0.5, 0.25], ["Sb", "2b", 0, 0, 0.5], ["Se", "8i", 0.245, 0.245, 0.3594]], "relaxed_in": "r²SCAN", "starting_structure": "a calculated one from the Alexandria database", "slab": {"atoms": 24, "thickness_A": 16.9, "surface_cell": {"a": 5.85, "b": 5.85, "gamma": 90.0}}}, "values": {"surface_energy_J_per_m2": 0.29, "work_function_eV": null, "tensile_surface_stress_averaged_over_directions_N_per_m": 0.1, "outer_atoms_move_out_from_slab_middle_A": {"Cu": -1.24}}, "ground_state": {"method": "r²SCAN", "program": "dft", "energy_above_hull_meV_per_atom": 15, "magnetic_order": "none"}, "notes_on_the_results": {"notes": ["The crystal has next to no gap, but the slab has one of 0.27 eV, and its Fermi level is taken at the middle of that. So its levels are unreliable, and aren't given as values.", "Relaxing moves Cu atoms by up to 1.2 Å, so the values are of a face that has rearranged, and may no longer end as it was cut.", "The atoms of so soft a crystal can stay where the learned potential left them, with forces under the limit, so the outer atoms' moves are unsure."]}, "run_times": {"this_property": ["The learned potential PET-OMat, first guess at the structure, which DFT may not use (8 atoms): 11 s on 4 vCPUs (AMD EPYC).", "The learned potential PET-OMat, screening and relaxations of candidate slabs, 3 runs (at most 112 atoms): from 44 s (1 face) to 3.9 min (13 faces) on 16 vCPUs, summing to 5.7 min.", "r²SCAN relaxation in a fixed cell, 4 runs (cell with vacuum): from 40 s (24 atoms, 49 k-points, 5 steps) to 3.5 min (48 atoms, 21 k-points, 6 steps) on 16 vCPUs (AMD EPYC), summing to 10 min.", "r²SCAN single point, 6 runs: from 53 s (24 atoms, 100 k-points, cell with vacuum) to 2.7 min (48 atoms, 40 k-points, cell with vacuum) on 16 vCPUs (AMD EPYC), summing to 11 min.", "r²SCAN single point, 2 runs (8 atoms): 1.7 min (1,200 k-points) and 3.0 min (1,040 k-points) on 4 vCPUs (AMD EPYC).", "r²SCAN single point with band energies, 2 runs (cell with vacuum): 70 s (24 atoms, 100 k-points, bands at 28 k-points) and 3.4 min (48 atoms, 50 k-points, bands at 18 k-points) on 16 vCPUs (AMD EPYC).", "Together these used 8.6 vCPU-hours.", "These runs were for 4 cuts of its faces together."]}}